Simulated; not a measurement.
{"formula": "Ca(BF4)2", "space_group": "C2/m", "property": "refractive index and optical absorption", "method": {"name": "r²SCAN by independent particles, moved to HSE06's gap, without excitons, local fields, phonons or spin–orbit coupling", "program": "dft", "known_error": "In our tests on 54 crystals with direct gaps over 1.2 eV, it missed the refractive index measured below the gap by 3% on average, while Abbe numbers were about a quarter too high, and absorption near the edge was often only half the measured."}, "notes": ["Local fields would lower the index and the absorption most for light polarised perpendicular to its layers. In our tests on four layered semiconductors, that index less the one within the layers was 0.2 to 0.6 too high, so a large birefringence may be half the real one, and a small one many times too small or of the wrong sign.", "The onsets rest on HSE06's gap, which is too narrow in such halides, and leave out excitons, which lower a real edge and so take back part of that error. In our tests on five, that gap lay from 1.5 eV under the measured edge of absorption to 0.3 above it.", "The remaining notes are on the crystal's structure and ground state.", "The gap of a halide in r²SCAN is typically 25 to 35% too narrow, by our tests."], "caution": "The crystal's structure or ground state is in some doubt; see the notes after the results.", "structure": {"cell": {"a": 9.663, "b": 5.585, "c": 5.239, "beta": 90.28}, "sites": [["Ca", "2a", 0, 0, 0], ["B", "4i", 0.3304, 0, 0.3261], ["F", "4i", 0.1886, 0, 0.2557], ["F", "4i", 0.3454, 0, 0.5837], ["F", "8j", 0.1079, 0.295, 0.7844]], "relaxed_in": "r²SCAN", "starting_structure": "a guess, made by putting other elements into another crystal's structure, and relaxing or resizing it with learned potentials"}, "values": {"refractive_index_at_long_wavelengths": 1.34, "electronic_permittivity": 1.8, "refractive_index_at_589_nm": 1.35, "birefringence_at_long_wavelengths": 0.003, "birefringence_at_589_nm": 0.003, "abbe_number": 140, "onset_of_direct_absorption_at_1_per_μm_eV": 10.96, "onset_above_band_gap_eV": 0.64, "onset_of_direct_absorption_at_10_per_μm_eV": 11.41, "direct_absorption_at_589_nm_per_μm": 0, "efficiency_of_an_ideal_solar_cell_0.5_μm_thick_by_direct_absorption_percent": 0.0}, "measured": ["Measured on Ca(BF4)2 (Pbca): refractive index 1.36 (single crystal, at 589 nm, middle principal value).", "Measured on Ca(BF4)2 (Pbca): size of the birefringence 0.002 (single crystal, at 589 nm)."], "ground_state": {"method": "r²SCAN", "program": "dft", "energy_above_hull_meV_per_atom": 37, "magnetic_order": "none"}, "notes_on_the_results": {"notes": ["Every transition is moved up by 1.47 eV, which makes the least direct gap 10.35 eV, as in HSE06. The band gap in HSE06 is 10.32 eV, and without phonons nothing is absorbed between the two.", "The transition across r²SCAN's least direct gap, at Γ, is forbidden or nearly so: its Kane energy 2|p|²/m is under 0.01 eV. The first transition at that point whose mean Kane energy is 1 eV or more lies 1.03 eV higher.", "Direct absorption that is under 1 per μm, but can still matter in a thick piece, begins at the least direct gap of 10.35 eV.", "Some polarisation reaches 1 per μm at 10.59 eV, and at 11.30 eV all of them do, a spread of 0.71 eV. The first polarisation lies at 4° from a and the last nearly perpendicular to the ab plane, 85° apart. In between, the strongest absorption falls back to 2.0 per μm, at 11.18 eV.", "Up to 17 eV, the mean ε₂, smoothed, has peaks of 0.85 at 12.0 eV, 1.3 at 13.0 eV and 1.2 at 14.4 eV.", "The remaining notes are on the crystal's structure and ground state.", "The crystal's relaxation moved far from the starting structure.", "The crystal lies 37 meV per atom above another structure of this formula, in space group Pbca."]}, "run_times": {"this_property": ["HSE06 single point with band energies (11 atoms, 36 k-points, bands at 5 k-points): 11 s on 16 vCPUs (AMD EPYC).", "r²SCAN single point with independent-particle optics, 2 runs (11 atoms, 135 k-points): 10 s (1 k-point for the optics, 33 empty bands) and 3.2 min (46 empty bands) on 4 vCPUs (AMD EPYC).", "Together these used 16 vCPU-minutes."]}}